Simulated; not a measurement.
{"formula": "K3IrBr6", "space_group": "P2_1/c", "property": "orbital make-up of the electronic states", "method": {"name": "r²SCAN+rVV10, with Löwdin's projections of the states", "program": "our DFT code", "known_error": "In our tests on 61 crystals, our DFT code and VASP agreed within 0.05 eV on a centre and 1 point on a share nine times in ten, but another choice of orbitals often changes a share by 10 to 60% of itself, and typically moves a centre by 0.1 eV, or by 0.3 for an early metal's d and 0.7 for a metal's p."}, "notes": ["Our DFT code projects the states on free atoms' orbitals, made orthogonal by Löwdin's method, and our own script averages over energy, so counts and shares are approximate.", "A shell's centre is the mean energy of the middle 80% of its filled states, over all its element's atoms, and its marks are the means around their 10% and 90% points. Its count includes its share of the bonds, so a formally empty shell has one too.", "Energies are from the valence-band top, and states are counted down to −12 eV, or −17 for K 3p and Br 4p. A shell may have gaps between its marks, so its centre is a mean and needn't be a level. Weight in a distant band can pull a mark far out, and the centre too.", "The shares of the highest filled and the lowest empty state are means over any states that are degenerate with them. Those within 0.3 eV can differ, since a flatter band nearby can outweigh that state.", "The rest of the states lies in shells that aren't named, such as most elements' outer s, or in no orbital, as between the atoms. Most metals' empty p shells aren't projected on, so their neighbours' counts and shares take in part of that weight.", "These states are calculated without spin–orbit coupling, which would split Br 4p and Ir 5d.", "The remaining notes are on the crystal's structure and ground state.", "In our tests on compounds of Rh, Ir, Pd, Pt or Au with oxygen or a halogen, the gap in r²SCAN+rVV10 was typically 30 to 50% narrower than HSE06's, which may itself be too wide.", "With spin–orbit coupling a gap in r²SCAN+rVV10 is usually too narrow, so it needn't be nearer the real one than the gap without."], "values": {"filled_shells": {"K 3p": {"electrons_per_atom": 6.0, "centre_eV": -12.91, "lower_mark_eV": -13.1, "upper_mark_eV": -12.8}, "Ir 5d": {"electrons_per_atom": 7.6, "centre_eV": -1.98, "lower_mark_eV": -4.2, "upper_mark_eV": -0.1}, "Br 4p": {"electrons_per_atom": 5.5, "centre_eV": -2.35, "lower_mark_eV": -4.2, "upper_mark_eV": -1.0}}, "shares_within_0.3_eV_of_the_valence_band_top_percent": {"Ir 5d": 63, "Br 4p": 35, "the rest": 2}, "shares_within_0.3_eV_of_the_conduction_band_bottom_percent": {"Ir 5d": 50, "Br 4p": 40, "the rest": 10}, "shares_of_the_highest_filled_state_percent": {"Ir 5d": 60, "Br 4p": 39, "the rest": 1}, "shares_of_the_lowest_empty_state_percent": {"Ir 5d": 49, "Br 4p": 35, "the rest": 15}}, "structure": {"cell": {"a": 7.339, "b": 7.897, "c": 12.969, "beta": 123.81}, "sites": [["K", "2a", 0, 0, 0], ["K", "4e", 0.2908, 0.0905, 0.7577], ["Ir", "2d", 0.5, 0, 0.5], ["Br", "4e", 0.1743, 0.0214, 0.2812], ["Br", "4e", 0.2681, 0.6598, 0.0533], ["Br", "4e", 0.3994, 0.2246, 0.0518]], "relaxed_in": "r²SCAN+rVV10", "starting_structure": "a calculated one from the Alexandria database"}, "ground_state": {"method": "r²SCAN+rVV10", "program": "our DFT code", "energy_above_hull_meV_per_atom": 32, "magnetic_order": "none"}, "notes_on_the_results": {"notes": ["The highest energy at which K 3p holds most of the states is −12.72 eV, and the next band begins 7.50 eV above that."]}, "run_times": {"this_property": ["Our DFT code, r²SCAN+rVV10 single point with density of states (20 atoms, 48 k-points, 336-point k-mesh for the density of states): 1.7 min on 16 vCPUs (Intel Xeon)."]}}